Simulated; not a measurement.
{"formula": "KNiPO4·H2O", "space_group": "Pmn2_1", "property": "band gap and magnetic moments under pressure", "method": {"name": "r²SCAN+U (U = 2.4 eV on Ni), from cells of slightly less and more volume with the shape and atoms relaxed, at 0 K", "program": "dft", "known_error": "In our tests of r²SCAN on nine mostly stiff crystals without moments, the gap's dE/d ln V was on average 1.0 eV from the measured one and its dE/dP 7 meV per GPa, though a soft crystal's error per GPa can be many times that, and those tests say nothing of a magnet's slopes."}, "notes": ["The remaining notes are on the crystal's structure and ground state.", "In our tests on oxides of divalent Mn or Ni, the gap in r²SCAN with a U was mostly too narrow, by up to 1.8 eV.", "r²SCAN+U can choose the wrong magnetic order, or give one to a crystal that really has none."], "caution": "Some of these results are doubtful; see the notes after them.", "structure": {"cell": {"a": 5.544, "b": 8.208, "c": 4.723}, "sites": [["K", "2a", 0, 0.0459, 0], ["Ni", "2a", 0, 0.4837, 0.1341], ["H", "4b", 0.1403, 0.308, 0.5515], ["P", "2a", 0, 0.7104, 0.5596], ["O", "2a", 0, 0.2911, 0.4296], ["O", "2a", 0, 0.6814, 0.8792], ["O", "2a", 0, 0.8916, 0.4966], ["O", "4b", 0.2221, 0.6243, 0.4155]], "relaxed_in": "r²SCAN+U (U = 2.4 eV on Ni)", "starting_structure": "a calculated one from the Materials Project"}, "values": {"gap_slope_with_pressure_meV_per_GPa": 24.3, "gap_slope_with_log_volume_eV": -1.39, "least_direct_gap_slope_with_log_volume_eV": -1.38, "log_moment_slope_with_log_volume": 0.0, "hydrostatic_bulk_modulus_GPa": 57.3}, "ground_state": {"method": "r²SCAN+U", "program": "dft", "energy_above_hull_meV_per_atom": 0, "band_gap_eV": 4.26, "magnetic_order": "antiferromagnetic"}, "notes_on_the_results": {"notes": ["With 2% less and more volume (steps of 0.02 in ln V), and the shape and atoms relaxed, in the same magnetic order, the pressure changes by +1.21 and −1.08 GPa, which is a bulk modulus of 57.3 GPa. Each 1% of volume changes a by 0.24%, b by 0.51% and c by 0.25%.", "The r²SCAN+U gap changes by +27 meV when squeezed and by −29 meV when stretched, so dE/d ln V is −1.39 eV and dE/dP is 24.3 meV per GPa.", "The least direct gap changes by +27 meV when squeezed and by −28 meV when stretched, so its dE/d ln V is −1.38 eV and its dE/dP is 24.1 meV per GPa.", "The integral of the spin density's size, which is 0.20 μB per atom, changes by 0.00% when squeezed and by 0.00% when stretched, so d ln m/d ln V is 0.00.", "Its elastic constants didn't settle whether the structure is mechanically stable, and these results are for it with its symmetry kept."]}, "run_times": {"this_property": ["r²SCAN+U relaxation in a fixed cell, 7 runs (40 atoms, 96 k-points, spin-polarised): from 58 s (2 steps) to 2.6 min (5 steps) on 16 vCPUs (AMD EPYC), summing to 13 min.", "r²SCAN+U single point with band energies, 3 runs (40 atoms, 96 k-points, spin-polarised): from 57 s to 69 s (both of those: bands at 38 k-points) on 16 vCPUs (AMD EPYC), summing to 3.2 min.", "Together these used 4.3 vCPU-hours."]}}